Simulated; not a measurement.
{"formula": "ZrTi2PdO", "space_group": "I4/mcm", "property": "magnetic moments under pressure", "method": {"name": "r²SCAN, from cells of slightly less and more volume with the shape and atoms relaxed, at 0 K", "program": "dft", "known_error": "In our tests of r²SCAN on three strongly magnetic metals, the net moment's fall with pressure was within 12% of the measured one in two of them, but three times too small in YFe₂, and in 29 crystals whose d ln m/d ln V was 1 or more, another meta-GGA found no magnetic order in half, and typically differed by a factor of two in the rest."}, "caution": "The crystal's structure or ground state is in some doubt; see the notes after the results.", "structure": {"cell": {"a": 5.645, "c": 9.234}, "sites": [["Zr", "4a", 0, 0, 0.25], ["Ti", "8h", 0.1852, 0.6852, 0], ["Pd", "4b", 0, 0.5, 0.25], ["O", "4c", 0, 0, 0]], "relaxed_in": "r²SCAN", "starting_structure": "a calculated one, made by putting other elements into a structure from the Materials Project or the Crystallography Open Database and relaxing it with the learned potential PET-OMat"}, "values": {"log_moment_slope_with_log_volume": 3.04, "hydrostatic_bulk_modulus_GPa": 172}, "ground_state": {"method": "r²SCAN", "program": "dft", "energy_above_hull_meV_per_atom": 15, "magnetic_order": "antiferromagnetic"}, "notes_on_the_results": {"notes": ["With 2% less and more volume (steps of 0.02 in ln V), and the shape and atoms relaxed, in the same magnetic order, the pressure changes by +3.58 and −3.28 GPa, which is a bulk modulus of 172 GPa. Each 1% of volume changes a by 0.32% and c by 0.37%.", "The integral of the spin density's size, which is 0.23 μB per atom, changes by −5.99% when squeezed and by +6.19% when stretched, so d ln m/d ln V is 3.04.", "The remaining notes are on the crystal's structure and ground state.", "DFT often gives a metal weak moments that the real one lacks, so this one's may not be real."]}, "run_times": {"this_property": ["r²SCAN relaxation in a fixed cell, 5 runs (20 atoms, 294 k-points, spin-polarised): from 28 s (1 step) to 55 s (3 steps) on 16 vCPUs (AMD EPYC), summing to 3.2 min."]}}